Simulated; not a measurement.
{"formula": "Cu3Ag", "space_group": "C2/m", "property": "plasma frequency and Fermi velocity", "method": {"name": "r²SCAN", "program": "The DFT code and BoltzTraP2 26.3.1", "known_error": "In our tests on 28 metals, its plasma frequencies missed the measured ones by 13% in the median and were mostly too high, most of all in the magnets Fe and FeSn, at 1.7 and 2.6 times the measured."}, "notes": ["BoltzTraP2 interpolated the bands from 4107 irreducible k-points. The sums over the Fermi surface are at 300 K, without spin–orbit coupling. The plasma frequency is Drude's, unscreened. All electrons are taken to have one mean free path λ, which isn't calculated. Correlations that make electrons heavier are left out."], "caution": "The crystal's structure or ground state is in some doubt; see the notes after the results.", "values": {"plasma_frequency_eV": 7.75, "rms_fermi_velocity_1e5_m_per_s": 10.5, "resistivity_times_mean_free_path_1e-16_ohm_m2": 8.9, "lowest_plasma_frequency_eV": 7.49, "highest_plasma_frequency_eV": 7.92, "resistivity_times_mean_free_path_along_best_axis_1e-16_ohm_m2": 8.32, "resistivity_times_mean_free_path_along_worst_axis_1e-16_ohm_m2": 9.73}, "structure": {"cell": {"a": 17.321, "b": 2.679, "c": 4.473, "beta": 89.18}, "sites": [["Cu", "4i", 0.0786, 0, 0.2416], ["Cu", "4i", 0.192, 0, 0.5829], ["Cu", "4i", 0.3075, 0, 0.9199], ["Ag", "4i", 0.4419, 0, 0.2569]], "relaxed_in": "r²SCAN", "starting_structure": "a calculated one from the Open Quantum Materials Database"}, "ground_state": {"method": "r²SCAN", "program": "dft", "energy_above_hull_meV_per_atom": 90, "magnetic_order": "none"}, "notes_on_the_results": {"notes": ["The plasma frequency is 7.92 eV at 5° from the normal to the ab plane, 7.85 along b and 7.49 at 5° from a, with a root mean square of 7.75. On their own k-mesh, these sums have 0.27 states per eV and atom at the Fermi level.", "The resistivity times λ is 8.32 × 10⁻¹⁶ Ω m² along b, 8.78 along c and 9.73 along a, with a harmonic mean of 8.90.", "The remaining notes are on the crystal's structure and ground state.", "Another structure of this formula, one from OQMD in space group P4/nmm, lies 32 meV per atom below the crystal."]}, "run_times": {"this_property": ["r²SCAN single point with band energies, 12 runs (8 atoms, 450 k-points): from 11 s (bands at 262 k-points) to 18 s (bands at 821 k-points) on 16 vCPUs (AMD EPYC), summing to 2.9 min.", "BoltzTraP2, band interpolation and Boltzmann transport, 3 runs (8 atoms): from 11 s (6 bands, 262 irreducible k-points) to 21 s (8 bands, 1,404 irreducible k-points) on 4 vCPUs (Intel Xeon), summing to 45 s.", "BoltzTraP2, band interpolation and Boltzmann transport (8 atoms, 8 bands, 4,107 irreducible k-points): 59 s on 32 vCPUs (AMD EPYC).", "Together these used 80 vCPU-minutes."]}}